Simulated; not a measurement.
{"formula": "Sr4BiP2", "space_group": "I-42d", "property": "electric field gradients and quadrupole couplings", "method": {"name": "r²SCAN+rVV10", "program": "dft", "known_error": "In our tests on 74 crystals, 83 quadrupole couplings of various elements lay typically 10% from the measured ones, and within 25% four times in five, though small ones can be far off."}, "notes": ["The gradients are for atoms at rest. Vzz is the tensor's principal value of largest size. A coupling is the size of eQVzz/h, for the isotope's tabulated quadrupole moment Q (Stone, IAEA, INDC(NDS)-0833, 2021, and for Bi arXiv:2503.19488). The gradients are calculated with harder PAW data than usual, which can change the gradients at elements other than Bi by about a tenth.", "Spin–orbit coupling is left out, which can move the gradients at and beside Bi. In our tests it moved some heavy elements' by next to nothing, and Bi's in Bi₂Se₃ by over half."], "caution": "Some of these results are doubtful; see the notes after them.", "values": {"sites": {"Sr": {"Vzz_1e21_V_per_m2": -3.18, "asymmetry": 1.0, "isotope": "87Sr", "quadrupole_coupling_size_MHz": 23.4, "highest_NQR_line_MHz": 3.57}, "Bi": {"Vzz_1e21_V_per_m2": 11.7, "asymmetry": 0.0, "Vzz_axis": "along c", "isotope": "209Bi", "quadrupole_coupling_size_MHz": 119, "highest_NQR_line_MHz": 19.9}, "P": {"Vzz_1e21_V_per_m2": -2.55, "asymmetry": 0.34}}}, "structure": {"cell": {"a": 9.566, "c": 9.455}, "sites": [["Sr", "16e", 0.0726, 0.1724, 0.3169], ["Bi", "4a", 0, 0, 0], ["P", "8d", 0.3764, 0.25, 0.125]], "relaxed_in": "r²SCAN+rVV10", "starting_structure": "a calculated one from the Alexandria database"}, "ground_state": {"method": "r²SCAN+rVV10", "program": "dft", "energy_above_hull_meV_per_atom": 96, "magnetic_order": "none"}, "notes_on_the_results": {"notes": ["By Löwdin's projections, Bi's p orbital along the axis of Vzz holds 1.25 electrons, and the two across it 1.28 each on average. These counts move charge from anions to cations, so they compare only between sites with like neighbours, and to about 0.03 electron. In our tests an imbalance of under 0.2 electron followed the gradient poorly.", "At Sr and P, a coarser mesh of k-points may change the gradient by up to a quarter, or by 0.04 × 10²¹ V/m² where it is small.", "Where the asymmetry is near 1, Vzz's sign and axis say little.", "The remaining notes are on the crystal's structure and ground state.", "Spin–orbit coupling takes the ground state's density of states at the Fermi level from 0.82 to 0.66 per eV per atom. So large a change may come from a sharp peak, and is then unreliable."]}, "run_times": {"this_property": ["r²SCAN+rVV10 single point with electric field gradients, 2 runs (14 atoms, 800 eV cutoff): 30 s (8×8×8 k-mesh) and 52 s (6×6×6 k-mesh) on 16 vCPUs.", "r²SCAN+rVV10 single point (14 atoms, 6×6×6 k-mesh): 26 s on 16 vCPUs (Intel Xeon).", "Together these used 29 vCPU-minutes."]}}